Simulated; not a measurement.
{"formula": "La2Mn2C2N", "space_group": "C2/m", "property": "altermagnetism and spin splitting", "method": {"name": "r²SCAN", "program": "dft", "known_error": "Its classing of a given order agreed with a second analysis for all 137 antiferromagnets in our tests, so it is as sure as the calculated order and structure."}, "notes": ["In the calculated order, spins are opposed in all of the Mn–Mn pairs at 2.53 Å and in none at 3.47 Å. The real crystal's pattern can be another.", "The remaining notes are on the crystal's structure and ground state.", "r²SCAN can give a metal moments that are too large, or that the real one lacks, and can choose the wrong order."], "structure": {"cell": {"a": 10.56, "b": 3.47, "c": 6.523, "beta": 121.95}, "sites": [["La", "4i", 0.4339, 0, 0.6707], ["Mn", "4i", 0.2002, 0, 0.081], ["C", "4i", 0.1958, 0, 0.7577], ["N", "2a", 0, 0, 0]], "relaxed_in": "r²SCAN", "starting_structure": "a calculated one from the Alexandria database"}, "values": {"is_altermagnet": false, "largest_spin_moment_within_a_sphere_μB": 2.27}, "ground_state": {"method": "r²SCAN", "program": "dft", "energy_above_hull_meV_per_atom": 117, "magnetic_order": "antiferromagnetic"}, "notes_on_the_results": {"notes": ["It isn't an altermagnet, since an inversion takes one spin's atoms to the other's, which makes the two spins' bands the same at every k-point. None of the orders that were searched is one."]}}